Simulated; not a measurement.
{"film": "Ru", "face": "Ru(10-11)", "precursor": "Ru(C6H6)(chd)", "co_reactants": ["NH3"], "abbreviations": {"chd": "1,3-cyclohexadiene, C6H8", "C6H6": "benzene, C6H6"}, "about": "A calculated cycle of thermal atomic layer deposition (ALD), in growth on one face of the film itself, so it says nothing of nucleation on another material. Its values are calculated, and use a measurement only where they say so. The precursor and the process may never have been tried, and volatility wasn't calculated. * marks an adsorbed species, (g) a gas and (s) a solid. Formulas show which atoms are joined, and no multiple bonds.", "caveat": "In rev-vdW-DF2's tests of this slab with Cl, CO and an adatom, a finer k-mesh than the energies' moved an energy of adsorption by up to 0.02 eV (1.0%), a wider cell (where the site was the same) by 0.008 eV (0.4%), and more held layers by 0.09 eV (4.8%), where the percentages are of those energies' mean size.", "series": ["Thermal ALD on Ru(10-11) with NH3, in which the metal's precursor changes", "Thermal ALD on Ru(10-11) from Ru(C6H6)(chd), in which the co-reactant changes", "Thermal ALD from Ru(C6H6)(chd) and NH3, in which the film or its face changes"], "conditions": "Ru(C6H6)(chd) at 10 Pa for 2 s, then NH3 at 100 Pa for 10 s, each followed by 5 s in vacuum.", "method": {"slab": "The slab was cut from the crystal at rev-vdW-DF2's lattice (a = 2.711, c = 4.276 Å), and is 6.5 Å thick, with its lowest 50% of atoms held. In rev-vdW-DF2 its surface energy is 10% above that of the lowest face that was tried, (0001).", "dft": "Plane-wave PAW DFT in our DFT code. Each adsorbed fragment and each step was calculated alone on a slab about 11 to 14 Å wide. Learned potentials proposed poses and paths, and rev-vdW-DF2 gave the structures and the adsorbates' harmonic vibrations. r²SCAN+rVV10, optB88-vdW and RPBE are single points on those. optB88-vdW is close kin to rev-vdW-DF2, so their agreement shows little. RPBE has no dispersion, and can leave a molecule unbound on those structures, which acts as a false barrier to its landing, so its kinetics means little for bulky precursors.", "network": "The steps were listed by rule: the loss of each ligand, the scissions of small fragments, chosen transfers of H and of ligands, and the ways to volatile products. A step outside that list may be faster. A metal complex or silane that any of our cycles doses is taken only in the pose in which it lands, even where a step makes it on the face. Some have a form that is lower by 0.2 to about 2 eV, so such a step can be far too slow. A larger ligand breaks down only by the one or two routes that a rough search with the learned potential PET-MAD found easiest, and takes H in one order. That choice matters: for one Ru precursor, adding other cycles' carbon fragments cut the growth 7 to 600 times, and the precursor's own deposition thousands of times.", "rates": "Harmonic transition-state theory, on the adsorbates' own modes less a saddle's lowest, with those under 50 cm⁻¹ raised to that, and ideal gases with their full entropy. There's no tunnelling, and equivalent paths count once. Diffusion and a molecule's landing in its adsorbed state are assumed to have no barrier. An atom joins or leaves a solid, with no barrier, as a bare adatom. On a flat face a lone one usually lies well above the solid, so the last ligand may leave more easily at a real step or island. A metal atom can also do so with one of the face's O, as at a kink, and in a further run with one halogen. Either can give etching, which may or may not be real. Where DFT's layers of a compound film's own elements, or of Al or Zn, gather into islands, atoms also pass straight between those and the solids, which can speed etching as well as growth, though a step's values are a lone adatom's. Other atoms first have to leave theirs.", "simulation": "Our own mean-field rate equations, with 15 sites a nm² and nothing fitted to measurements, ran from the clean face for up to 100 cycles. Residues can go on building up for thousands, so even a growth that isn't marked as still changing may later fall, or stop. By-products never return, one with a metal, Si or B but no C or H leaves no faster than its vapour pressure in that functional allows (where it isn't also a reactant, and the calculated solids and 100 Pa of O2 can make it up; RPBE's is often many powers of ten above the others', and can give false etching), and the face keeps its structure. In a cycle, residues stay on top and block the face, and a solid that their chemical potentials favour is only noted. The precursor was also run by itself, on the steps that all its cycles on this face share, and once more with its metal's carbides, nitrides, oxides and phosphides free to grow and one atomic layer of the film within reach. Any carbon of its own can also become graphite, with no barrier, in a third such run, and in no other. In those three its own O, and its N except on a nitride, are crowded as its other fragments are. No other solid has a surface of its own, so the model can miss the growth of an oxide that ends a real window. The cycles ended sooner only where they repeated exactly, or were very slow to integrate. Any others are marked as still changing if their deposit varied by over 5% plus 0.005 atoms a nm² in the last 30, unless they swing. A swing's mean can depend on the time steps. Bare foreign adatoms that are under 1e-20 a site name no solid, unless the face also holds islands of them, or bare carbon chains.", "crowding": "A fragment's binding weakens as in DFT's layers of it, or of one with the same two or more atoms other than H, and steeply beyond the densest, which a small cell can make too sharp for a large ligand. Any other, and NH3, is raised by the layer's spreading pressure times its van der Waals footprint, and if it's volatile by at most its binding. Any attraction in DFT's layers is left out, unless single atoms gather into islands. A gas with a calculated vapour pressure counts as volatile above 1e-4 Pa, a sharp switch that can itself start or stop the growth. Only this cycle's own layers lend their curves, so another cycle on this face may crowd the same fragment differently. A molecule that may lie on top of the layer takes almost no room, so one that evaporates slowly can pile up past a layer. A metal complex's saddle is raised as its reactants are, and any other by the mean of its two sides. There are no hydrogen bonds between unlike species, so NH3 and H2O are hindered too much. In 5678 of our rev-vdW-DF2 calculations of a fragment or a saddle in a layer of another, made after this rule was chosen, the mean rise was 0.52 eV, and 0.80 eV by this rule, whose mean error was 0.50 eV (77% of the rises' mean size). 40% of those layers were of O, CO, Cl or F, and 75% on pure metals. A full layer can jam, since a step's products need their whole size in it, which can give a false lack of growth. Growth can be very sensitive to those sizes: making one residue 7% smaller cut one cycle's a hundredfold, and giving fragments that differ only in H their own sizes, in place of one, moved some onsets by over 200 K, in several functionals alike. The model also assumes that H crowds only H, that bare metal atoms crowd only each other, that a co-reactant's own O, N, halogen, Si, B, Al or Zn species crowd only each other (but for O beside a halide or oxide precursor), and that all the rest crowd each other. In DFT's layers those groups do crowd each other. The assumption stands in for a real layer's defects and for reactions on top of it, so the groups' amounts can add up to more than a real face holds. One further run has a single group. Where a layer was calculated in two cells, and its lone fragment binds more strongly in the wider one than in the narrower, that gain is left out, as is any smaller repulsion."}, "checks_against_measurements": ["This model missed our pass mark against published processes (70% of each outcome right, and temperatures within 50 K, better than guessing their median and 75% in order). So did an earlier version, whose cases guided its changes. It ran at its own doses, on flat faces, and is fitted to no case, but wasn't built blind to any. Growth counted, self-limited or not, at any temperature that the paper tried, unless one foreign solid stayed favoured. The figures are rev-vdW-DF2's. Its new cases are too few for a pass. Of 6 processes that grew the metal, it grew it in 3, but all of those are just old cases with one more dose. In 6 that grew an oxide or a nitride, it grew no metal, but nothing else either. For 7 precursors, its temperatures of decomposition were a mean 219 K from the published ones (42% of the absolute temperature; +162 K with its sign), or 120 K (23%; +40 K) if their carbon can become graphite, against 85 K for guessing their median. Many of the published ones are only upper bounds, and one is disputed. On the old cases, which are no test of the changes, it grew the metal in 19 of the 24 that did (RPBE in 4, and rev-vdW-DF2 in 2 if every adsorbate crowds every other), and wrongly in 3 of the 11 that didn't. It was off by 78 K (16%; +58 K) in 18 lowest reported temperatures of growth, against 47 K for guessing, and by 267 K (50%; +255 K) in 8 of decomposition, or 126 K (24%; +37 K) with graphite, against 86 K. Temperatures outside 50 to 650 °C count as those ends, and without graphite 9 of the 15 precursors didn't decompose below 650 °C. Most of the processes that grew the metal burn the ligands of Ru, Rh or Ir, and none confirms the model's growth from a chloride, or of a silicide or an aluminide.", "The model also missed our pass mark on published processes for Co, Cu, Ni, Pt, W and four nitrides, with no silicide or aluminide among them. They were listed beforehand, but the model was then changed after runs on closely related cycles, and a few weren't calculated. In rev-vdW-DF2 it grew the metal in 13 of 15 that did (7 if every adsorbate crowds every other, and 4 in RPBE), though two of those were only a Cu precursor's own decomposition. The count stayed at 13 until more of nitrogen's steps were added, which made it 14, but that came after these results had been seen, so the gain is no test. It grew the metal in just 2 of 12 more that had been set aside as poorer tests. It grew a conducting nitride in 2 of 10 that did, and only from 450 °C. Of 28 that gave an oxide, another nitride or nothing, it wrongly grew the conductor in 11 (4 with that crowding), and nothing in 14. With O₂ or O₃ as the only co-reactant, all 12 processes of Co, Cu, Ni and W really gave oxides, but it gave the metal in 7. It was off by a mean 122 K (23% of the absolute temperature; +89 K with its sign) in 11 lowest reported temperatures of growth, most of all on the nitrides, against 79 K for guessing their median. In 11 temperatures of decomposition, many only bounds and none on Cu or Ni, it was off by 264 K (51%; +264 K), or 135 K (26%; +84 K) with graphite, against 66 K. Those figures count as 650 °C the 2 that didn't grow below that, and the 7 that didn't decompose (1 with graphite).", "Against the tabulated enthalpies of 26 whole reactions of 12 precursors (halides, carbonyls and RuO₄), for each molecule of precursor, the mean absolute error was 1.57 eV (47% of the mean size) in rev-vdW-DF2, 1.59 (47%) in r²SCAN+rVV10, 1.94 (57%) in optB88-vdW and 1.76 (52%) in RPBE. Every one was too far uphill in every method, so the methods' spread doesn't show this error. VASP repeated three of them in all but RPBE, and was a further 0.05 to 0.36 eV uphill (2% to 13% of the error). In rev-vdW-DF2, 93 differences between them of over 0.3 eV (5.1 on average) were 15% off, and 95% had the right sign. So rev-vdW-DF2 missed our pass mark (0.5 eV and 15%). For 3 that burn two precursors' ligands, the mean absolute error was 5.53 eV (8.9% of the mean size) in rev-vdW-DF2, 4.46 (7.1%) in r²SCAN+rVV10, 5.67 (9.1%) in optB88-vdW and 4.88 (7.8%) in RPBE. So rev-vdW-DF2 missed our pass mark (the same).", "Against 15 barriers of small molecules on Ru, Rh, Ir and NiAl, derived from measurements (three are those of functionals that match molecular beams, one of them RPBE), the mean absolute error was 0.41 eV (46% of the mean size) in rev-vdW-DF2, 0.50 (55%) in r²SCAN+rVV10, 0.35 (39%) in optB88-vdW and 0.16 (18%) in RPBE. On average rev-vdW-DF2 put the 7 from the gas 0.56 eV (77%) too low, the 5 splittings on the surface 0.29 eV (31%) too low and the 3 recombinations 0.28 eV (22%) too high. In rev-vdW-DF2, 29 differences between them of over 0.2 eV (0.87 on average) were 58% off, and 86% had the right sign. So rev-vdW-DF2 missed our pass mark (0.2 eV and 25%, with differences under 50% off and 85% right in sign). RPBE met it. Trends between faces are barely tested. No measured case had a halogen, a precursor or a large ligand, or was on Mo or a silicide.", "Against 9 binding energies of H, O and small molecules on Ru, Rh and Ir, derived from measurements, the mean absolute error was 0.33 eV (29% of the mean size) in rev-vdW-DF2, 0.49 (43%) in r²SCAN+rVV10, 0.33 (29%) in optB88-vdW and 0.29 (25%) in RPBE. In rev-vdW-DF2, all of them were too strong. RPBE's error is mostly that of NH₃ and two alkanes, which it binds too weakly or not at all. In rev-vdW-DF2, 7 differences between them of over 0.2 eV (0.61 on average) were 25% off, and 100% had the right sign. So rev-vdW-DF2 missed our pass mark (0.2 eV and 25%, with differences under 50% off and 85% right in sign). Trends between faces are barely tested. No measured case had a halogen, a precursor or a large ligand, or was on Mo or a compound."], "this_network": {"fragments": 69, "steps": {"with a saddle": 91, "with an estimated top": 3}, "layers": 13}, "how_steps_are_given": "Each functional's list is the reaction energy and the barrier (electronic, in eV), and log10 of the rate constant per second at 200, 300 and 400 °C. All are for the bare face, and count from reactants that lie apart, so crowding changes them. A rate is the constant times each reactant's coverage, and a landing's is for one site at its dose's pressure. The bonds and the prefactor are rev-vdW-DF2's, and the prefactor goes with the electronic barrier at 300 °C. The lists of fastest steps rank only scissions, chosen transfers and desorption, and not additions or most other reverse steps, which may be faster.", "cycle": {"simulation": "rev-vdW-DF2's at 400 °C", "outcome": "self-limited growth", "its last cycle's balance for each Ru atom, to two figures, without traces but with side reactions, which an endless supply of gas can make huge": "Ru(C6H6)(chd)(g) + 250 NH3(g) → Ru(s) + 0.77 C6H6(g) + 7.4 HCN(g) + 380 H2(g) + 120 N2(g)", "route": "One closed route along that cycle's net flows, for one unit of Ru. Others run beside it, so its net reaction needn't be the balance.", "net": {"reaction": "Ru(C6H6)(chd)(g) + 6 NH3(g) → Ru(s) + C6H6(g) + 6 HCN(g) + 10 H2(g)", "electronic energy, and free energy at 200, 300 and 400 °C with each gas at 1 bar, in eV": {"rev-vdW-DF2": [11.86, 3.05, 1.7, 0.32], "r²SCAN+rVV10": [13.36, 4.55, 3.19, 1.81], "optB88-vdW": [11.13, 2.32, 0.96, -0.42], "RPBE": [10.87, 2.06, 0.71, -0.67]}, "agreement": "The functionals agree on the sign at 300 °C, where they differ by up to 2.48 eV, or 151% of its mean size.", "by_other_methods": {"about": "Enthalpy at 298 K, partly from measurement. The gases and the solid's free atoms are in each method, in Gaussians, with rev-vdW-DF2's vibrations. The atoms condense by their elements' measured enthalpies of sublimation (CRC Handbook, 2000), and a compound forms from its elements in rev-vdW-DF2. It has no spin–orbit coupling, whose lowering of a heavy atom would put deposition further downhill. No rate or simulation uses it. Against the tabulated enthalpies of 12 reductions of gaseous halides and oxides by H₂, the mean absolute error was 0.46 eV (20% of the mean size) in ωB97M-V, 0.55 (23%) in ωB97M(2) and 0.35 (15%) in CCSD(T). So ωB97M-V missed our pass mark (0.5 eV and 15%). On the 26 reactions by which the slabs' methods were checked, the mean absolute error was 0.72 eV (21% of the mean size) in ωB97M-V, 0.85 (25%) in ωB97M(2) and 0.32 (9.4%) in CCSD(T). On the 3 that burn ligands, the mean absolute error was 1.68 eV (2.7% of the mean size) in ωB97M-V, 1.68 (2.7%) in ωB97M(2) and 0.32 (2.1%) in CCSD(T) (on the 1 that gave a value). No scored case had Rh or Ir.", "enthalpy_at_25_°C_eV": {"CCSD(T)": 9.31, "ωB97M-V": 9.57, "ωB97M(2)": 9.99}}}, "doses": [{"dose": "Ru(C6H6)(chd)", "sum": "Ru(C6H6)(chd)(g) → Ru(s) + C6H6(g) + 3/2 CCHCHC* + 5/2 H2(g)", "steps": [{"step": "Ru(C6H6)(chd)(g) → Ru(C6H6)(chd)*", "rev-vdW-DF2": [-1.96, 0.0, 3.7, 3.7, 3.6], "r²SCAN+rVV10": [-2.35, 0.0, 3.7, 3.7, 3.6], "optB88-vdW": [-1.88, 0.0, 3.7, 3.7, 3.6], "RPBE": [-0.14, 0.0, -0.2, -0.3, -0.4]}, {"step": "Ru(C6H6)(chd)* → Ru(cyclo[CCHCHCHCHCH])(chd)* + H*", "rev-vdW-DF2": [-3.16, 0.55, 9.6, 10.3, 10.8], "r²SCAN+rVV10": [-3.43, 0.55, 9.6, 10.3, 10.9], "optB88-vdW": [-3.02, 0.7, 8.1, 9.1, 9.8], "RPBE": [-2.12, 0.9, 5.9, 7.2, 8.2], "bonds_at_the_saddle": "C–H 1.58 Å", "log10_prefactor": 15.2}, {"step": "Ru(cyclo[CCHCHCHCHCH])(chd)* → Ru(chd)* + cyclo[CCHCHCHCHCH]*", "rev-vdW-DF2": [-0.2, 0.66, 6.4, 7.6, 8.4], "r²SCAN+rVV10": [-0.26, 0.72, 5.7, 7.0, 8.0], "optB88-vdW": [-0.17, 0.65, 6.5, 7.7, 8.6], "RPBE": [-0.03, 0.63, 6.7, 7.9, 8.7], "bonds_at_the_saddle": "Ru–C 2.44 Å", "log10_prefactor": 13.4}, {"step": "Ru(chd)* → Ru(cyclo[CH2CHCHCHCHCH])* + H*", "rev-vdW-DF2": [-0.67, 8.3, 9.2, 9.9], "r²SCAN+rVV10": [-0.79, 0.66, 7.3, 8.4, 9.2], "optB88-vdW": [-0.51, 0.62, 7.7, 8.8, 9.5], "RPBE": [-0.35, 0.26, 11.5, 11.9, 12.2], "bonds_at_the_saddle": "C–H 1.48 Å", "log10_prefactor": 14.2}, {"step": "Ru(cyclo[CH2CHCHCHCHCH])* → Ru* + cyclo[CH2CHCHCHCHCH]*", "rev-vdW-DF2": [-0.18, 0.59, 6.9, 7.9, 8.7], "r²SCAN+rVV10": [-0.14, 0.68, 5.9, 7.2, 8.0], "optB88-vdW": [-0.2, 0.61, 6.7, 7.8, 8.6], "RPBE": [-0.13, 0.77, 4.9, 6.4, 7.4], "bonds_at_the_saddle": "Ru–C 3.32 Å", "log10_prefactor": 13.1}, {"step": "cyclo[CH2CHCHCHCHCH]* → C6H6* + H*", "rev-vdW-DF2": [-0.8, 0.26, 10.2, 10.6, 10.9], "r²SCAN+rVV10": [-0.92, 0.22, 10.6, 10.9, 11.1], "optB88-vdW": [-0.66, 0.37, 9.1, 9.7, 10.1], "RPBE": [-0.6, 0.42, 8.5, 9.2, 9.6], "bonds_at_the_saddle": "C–H 1.16 Å", "log10_prefactor": 12.9}, {"step": "C6H6* → C6H6(g)", "rev-vdW-DF2": [2.67, 2.67, -11.5, -6.5, -3.0], "r²SCAN+rVV10": [3.08, 3.08, -15.8, -10.0, -6.0], "optB88-vdW": [2.39, 2.39, -8.5, -4.0, -0.9], "RPBE": [0.83, 0.83, 8.2, 9.7, 10.8], "log10_prefactor": 17.0}, {"step": "cyclo[CCHCHCHCHCH]* → cyclo[CCCHCHCHCH]* + H*", "rev-vdW-DF2": [-0.23, 0.48, 9.3, 10.0, 10.5], "r²SCAN+rVV10": [-0.28, 0.5, 9.0, 9.8, 10.3], "optB88-vdW": [-0.19, 0.51, 9.0, 9.8, 10.3], "RPBE": [-0.21, 0.5, 9.1, 9.8, 10.4], "bonds_at_the_saddle": "C–H 1.63 Å", "log10_prefactor": 14.2}, {"step": "cyclo[CCCHCHCHCH]* → CCHCHCHCHC*", "rev-vdW-DF2": [-0.62, 1.28, 0.5, 2.8, 4.4], "r²SCAN+rVV10": [-0.77, 1.32, 0.1, 2.5, 4.1], "optB88-vdW": [-0.43, 1.34, -0.1, 2.3, 4.0], "RPBE": [-0.54, 1.31, 0.2, 2.6, 4.2], "bonds_at_the_saddle": "C–C 1.86 Å", "log10_prefactor": 14.1}, {"step": "CCHCHCHCHC* → CCHCHCCHC* + H*", "rev-vdW-DF2": [-0.48, 0.25, 11.5, 11.8, 12.0], "r²SCAN+rVV10": [-0.53, 0.26, 11.4, 11.7, 12.0], "optB88-vdW": [-0.44, 0.28, 11.1, 11.5, 11.8], "RPBE": [-0.46, 0.27, 11.3, 11.7, 11.9], "bonds_at_the_saddle": "C–H 1.56 Å", "log10_prefactor": 14.0}, {"step": "CCHCHCCHC* → CHCCHCHC* + C*", "rev-vdW-DF2": [-0.06, 1.31, -0.1, 2.3, 4.0], "r²SCAN+rVV10": [-0.14, 1.35, -0.5, 2.0, 3.7], "optB88-vdW": [0.0, 1.32, -0.2, 2.2, 3.9], "RPBE": [-0.02, 1.3, 0.0, 2.4, 4.1], "bonds_at_the_saddle": "C–C 1.96 Å", "log10_prefactor": 13.9}, {"step": "CHCCHCHC* → CCHCHC* + CH*", "rev-vdW-DF2": [-1.01, 7.2, 8.2, 9.0], "r²SCAN+rVV10": [-1.15, 0.56, 7.3, 8.3, 9.0], "optB88-vdW": [-0.9, 0.65, 6.3, 7.5, 8.3], "RPBE": [-0.92, 0.62, 6.7, 7.8, 8.5], "bonds_at_the_saddle": "C–C 1.89 Å", "log10_prefactor": 13.2}, {"step": "CH* + C* → CHC*", "rev-vdW-DF2": [1.05, 1.58, -3.8, -0.8, 1.3], "r²SCAN+rVV10": [1.2, 1.72, -5.2, -2.0, 0.2], "optB88-vdW": [0.97, 1.55, -3.5, -0.6, 1.4], "RPBE": [0.96, 1.52, -3.1, -0.3, 1.7], "bonds_at_the_saddle": "C–C 1.92 Å", "log10_prefactor": 13.1}, {"step": "2 CHC* → CCHCHC*", "times": "1/2", "rev-vdW-DF2": [-0.2, 1.27, -0.8, 1.6, 3.3], "r²SCAN+rVV10": [-0.11, 1.41, -2.3, 0.4, 2.2], "optB88-vdW": [-0.28, 1.22, -0.3, 2.0, 3.6], "RPBE": [-0.21, 1.32, -1.3, 1.1, 2.9], "bonds_at_the_saddle": "C–C 2.02 Å", "log10_prefactor": 12.8}, {"step": "2 H* → H2*, with no saddle by assumption", "times": "5/2", "note": "Many starts of H2* fell apart as they relaxed on the learned potential PET-MAD, so the simulation lets it split and rejoin with no saddle, beside any path that has one. DFT didn't test that.", "reaction_energy_eV": {"rev-vdW-DF2": 0.81, "r²SCAN+rVV10": 0.92, "optB88-vdW": 0.74, "RPBE": 0.74}}, {"step": "H2* → H2(g)", "times": "5/2", "rev-vdW-DF2": [0.53, 0.53, 9.0, 9.9, 10.5], "r²SCAN+rVV10": [0.68, 0.68, 7.4, 8.6, 9.4], "optB88-vdW": [0.47, 0.47, 9.6, 10.4, 10.9], "RPBE": [0.32, 0.32, 11.3, 11.8, 12.1], "log10_prefactor": 14.6}, {"step": "Ru* → Ru(s)", "reaction_energy_eV": {"rev-vdW-DF2": -0.82, "r²SCAN+rVV10": -0.86, "optB88-vdW": -0.75, "RPBE": -0.7}}]}, {"dose": "NH3", "sum": "3/2 CCHCHC* + 6 NH3(g) → 6 HCN(g) + 15/2 H2(g)", "steps": [{"step": "CCHCHC* → 2 CHC*", "times": "3/2", "rev-vdW-DF2": [0.2, 1.47, -1.1, 1.5, 3.4], "r²SCAN+rVV10": [0.11, 1.52, -1.6, 1.1, 3.0], "optB88-vdW": [0.28, 1.5, -1.4, 1.2, 3.1], "RPBE": [0.21, 1.53, -1.7, 1.0, 2.9], "bonds_at_the_saddle": "C–C 2.02 Å", "log10_prefactor": 14.5}, {"step": "NH3(g) → NH3*", "times": "6", "rev-vdW-DF2": [-1.22, 0.0, 5.3, 5.2, 5.2], "r²SCAN+rVV10": [-1.32, 0.0, 5.3, 5.2, 5.2], "optB88-vdW": [-1.22, 0.0, 5.3, 5.2, 5.2], "RPBE": [-0.73, 0.0, 5.3, 5.2, 5.2]}, {"step": "CHC* → CH* + C*", "times": "3", "rev-vdW-DF2": [-1.05, 0.52, 7.7, 8.6, 9.2], "r²SCAN+rVV10": [-1.2, 0.52, 7.7, 8.6, 9.2], "optB88-vdW": [-0.97, 0.58, 7.0, 8.1, 8.8], "RPBE": [-0.96, 0.55, 7.3, 8.3, 9.0], "bonds_at_the_saddle": "C–C 1.92 Å", "log10_prefactor": 13.2}, {"step": "NH3* → NH2* + H*", "times": "6", "rev-vdW-DF2": [-0.46, 0.87, 4.3, 5.6, 6.5], "r²SCAN+rVV10": [-0.56, 0.86, 4.4, 5.7, 6.6], "optB88-vdW": [-0.41, 0.93, 3.6, 5.0, 6.1], "RPBE": [-0.27, 1.05, 2.3, 4.0, 5.2], "bonds_at_the_saddle": "N–H 1.40 Å", "log10_prefactor": 13.3}, {"step": "NH2* → NH* + H*", "times": "6", "rev-vdW-DF2": [-0.64, 0.71, 7.3, 8.4, 9.1], "r²SCAN+rVV10": [-0.74, 0.71, 7.3, 8.3, 9.1], "optB88-vdW": [-0.54, 0.81, 6.3, 7.5, 8.4], "RPBE": [-0.46, 0.83, 6.0, 7.3, 8.2], "bonds_at_the_saddle": "N–H 1.40 Å", "log10_prefactor": 14.6}, {"step": "CH* → C* + H*", "times": "3", "rev-vdW-DF2": [-0.12, 0.9, 5.1, 6.6, 7.6], "r²SCAN+rVV10": [-0.23, 0.88, 5.3, 6.8, 7.8], "optB88-vdW": [-0.03, 1.01, 4.0, 5.7, 6.8], "RPBE": [-0.03, 0.97, 4.4, 6.0, 7.1], "bonds_at_the_saddle": "C–H 1.47 Å", "log10_prefactor": 14.5}, {"step": "NH* → H* + N*", "times": "6", "rev-vdW-DF2": [-0.03, 1.23, 1.7, 3.8, 5.2], "r²SCAN+rVV10": [-0.09, 1.28, 1.2, 3.3, 4.8], "optB88-vdW": [0.03, 1.25, 1.4, 3.5, 5.0], "RPBE": [-0.01, 1.16, 2.4, 4.4, 5.7], "bonds_at_the_saddle": "N–H 1.52 Å", "log10_prefactor": 14.5}, {"step": "C* + N* → CN*", "times": "6", "rev-vdW-DF2": [0.94, 2.12, -9.3, -5.4, -2.7], "r²SCAN+rVV10": [1.04, 2.25, -10.7, -6.6, -3.6], "optB88-vdW": [0.81, 2.11, -9.2, -5.3, -2.6], "RPBE": [0.79, 2.06, -8.7, -4.9, -2.2], "bonds_at_the_saddle": "C–N 1.76 Å", "log10_prefactor": 13.2}, {"step": "CN* + H* → HCN*", "times": "6", "rev-vdW-DF2": [0.34, 0.84, 4.1, 5.6, 6.8], "r²SCAN+rVV10": [0.49, 0.92, 3.2, 5.0, 6.2], "optB88-vdW": [0.28, 0.84, 4.1, 5.7, 6.8], "RPBE": [0.34, 0.85, 4.0, 5.6, 6.7], "bonds_at_the_saddle": "C–H 1.44 Å", "log10_prefactor": 13.0}, {"step": "HCN* → HCN(g)", "times": "6", "rev-vdW-DF2": [2.44, 2.44, -8.7, -4.2, -1.1], "r²SCAN+rVV10": [2.66, 2.66, -11.1, -6.2, -2.8], "optB88-vdW": [2.3, 2.3, -7.2, -3.0, 0.0], "RPBE": [1.6, 1.6, 0.3, 3.2, 5.2], "log10_prefactor": 17.2}, {"step": "2 H* → H2*, with no saddle by assumption", "times": "15/2", "values": "as above"}, {"step": "H2* → H2(g)", "times": "15/2", "values": "as above"}]}]}, "competing_reactions": {"fastest_steps_of_each_reactant_and_ligand": {"Ru(C6H6)(chd)*": [{"step": "Ru(C6H6)(chd)* → Ru(cyclo[CCHCHCHCHCH])(chd)* + H*", "values": "as above"}, {"step": "Ru(C6H6)(chd)* → Ru(chd)* + C6H6*", "note": "Its top isn't a converged saddle, but is held where a learned potential's was. In DFT further bonds parted beyond its top.", "rev-vdW-DF2": [-3.29, 0.61, 8.0, 8.8, 9.4], "r²SCAN+rVV10": [-3.58, 0.59, 8.2, 9.0, 9.5], "optB88-vdW": [-3.18, 0.69, 7.0, 8.0, 8.7], "RPBE": [-2.12, 1.07, 3.0, 4.7, 5.9], "log10_prefactor": 14.1}, {"step": "Ru(C6H6)(chd)* → Ru(cyclo[CH2CHCHCHCHCH])(C6H6)* + H*", "rev-vdW-DF2": [-3.57, 0.82, 6.2, 7.4, 8.3], "r²SCAN+rVV10": [-3.92, 0.8, 6.4, 7.6, 8.4], "optB88-vdW": [-3.38, 0.89, 5.4, 6.8, 7.7], "RPBE": [-2.15, 1.04, 3.8, 5.4, 6.6], "bonds_at_the_saddle": "C–H 1.44 Å", "log10_prefactor": 14.6}, {"step": "Ru(C6H6)(chd)* → Ru(C6H6)(chd)(g)", "rev-vdW-DF2": [1.96, 1.96, -2.5, 1.1, 3.5], "r²SCAN+rVV10": [2.35, 2.35, -6.7, -2.4, 0.6], "optB88-vdW": [1.88, 1.88, -1.7, 1.7, 4.1], "RPBE": [0.14, 0.14, 13.0, 13.1, 13.1], "log10_prefactor": 18.3}], "NH3*": [{"step": "NH3* → NH2* + H*", "values": "as above"}, {"step": "NH3* → NH3(g)", "rev-vdW-DF2": [1.22, 1.22, 3.1, 5.1, 6.5], "r²SCAN+rVV10": [1.32, 1.32, 2.0, 4.2, 5.7], "optB88-vdW": [1.22, 1.22, 3.1, 5.1, 6.5], "RPBE": [0.73, 0.73, 8.3, 9.4, 10.2], "log10_prefactor": 15.8}, {"step": "NH3* + N* → NH2* + NH*", "rev-vdW-DF2": [-0.43, 1.14, 1.4, 3.2, 4.5], "r²SCAN+rVV10": [-0.47, 1.2, 0.7, 2.6, 4.0], "optB88-vdW": [-0.44, 1.14, 1.3, 3.1, 4.4], "RPBE": [-0.26, 1.24, 0.3, 2.3, 3.7], "bonds_at_the_saddle": "N–H 1.24 Å, N–H 1.47 Å", "log10_prefactor": 13.2}], "chd*": [{"step": "chd* → cyclo[CH2CHCHCHCHCH]* + H*", "rev-vdW-DF2": [-0.67, 0.0, 13.0, 13.1, 13.1], "r²SCAN+rVV10": [-0.71, 0.03, 13.0, 13.1, 13.1], "optB88-vdW": [-0.68, 0.0, 13.0, 13.1, 13.1], "RPBE": [-0.65, 0.0, 13.0, 13.1, 13.1], "bonds_at_the_saddle": "C–H 1.39 Å", "log10_prefactor": 13.1}, {"step": "chd* → chd(g)", "rev-vdW-DF2": [2.73, 2.73, -10.9, -5.7, -2.2], "r²SCAN+rVV10": [3.18, 3.18, -15.7, -9.7, -5.5], "optB88-vdW": [2.5, 2.5, -8.4, -3.7, -0.4], "RPBE": [0.89, 0.89, 8.7, 10.4, 11.6], "log10_prefactor": 18.3}], "C6H6*": [{"step": "C6H6* → cyclo[CCHCHCHCHCH]* + H*", "rev-vdW-DF2": [-0.06, 8.3, 9.2, 9.8], "r²SCAN+rVV10": [-0.11, 0.6, 8.0, 8.9, 9.6], "optB88-vdW": [-0.01, 0.61, 7.9, 8.8, 9.5], "RPBE": [-0.03, 0.61, 8.0, 8.9, 9.5], "bonds_at_the_saddle": "C–H 1.63 Å", "log10_prefactor": 14.2}, {"step": "C6H6* → C6H6(g)", "values": "as above"}]}, "the_precursor_alone": {"about": "One dose and purge of the precursor on the clean face at 400 °C, in rev-vdW-DF2's simulation.", "gases_given_off_less_taken_up_per_nm2": {"H2(g)": 5.9, "Ru(C6H6)(chd)(g)": -1.5, "C6H6(g)": 0.31}, "left_on_each_nm2": {"CCHCHC*": 4.0, "C*": 0.49, "C2*": 0.16}, "one_of_its_routes": "Ru(C6H6)(chd)(g) → Ru(s) + 3 CCHCHC* + 4 H2(g)", "steps": [{"step": "Ru(C6H6)(chd)(g) → Ru(C6H6)(chd)*", "values": "as above"}, {"step": "Ru(C6H6)(chd)* → Ru(cyclo[CCHCHCHCHCH])(chd)* + H*", "values": "as above"}, {"step": "Ru(cyclo[CCHCHCHCHCH])(chd)* → Ru(chd)* + cyclo[CCHCHCHCHCH]*", "values": "as above"}, {"step": "Ru(chd)* → Ru(cyclo[CH2CHCHCHCHCH])* + H*", "values": "as above"}, {"step": "Ru(cyclo[CH2CHCHCHCHCH])* → Ru* + cyclo[CH2CHCHCHCHCH]*", "values": "as above"}, {"step": "cyclo[CH2CHCHCHCHCH]* → C6H6* + H*", "values": "as above"}, {"step": "C6H6* → cyclo[CCHCHCHCHCH]* + H*", "values": "as above"}, {"step": "cyclo[CCHCHCHCHCH]* → cyclo[CCCHCHCHCH]* + H*", "times": "2", "values": "as above"}, {"step": "cyclo[CCCHCHCHCH]* → CCHCHCHCHC*", "times": "2", "values": "as above"}, {"step": "CCHCHCHCHC* → CCHCHCCHC* + H*", "times": "2", "values": "as above"}, {"step": "CCHCHCCHC* → CHCCHCHC* + C*", "times": "2", "values": "as above"}, {"step": "CHCCHCHC* → CCHCHC* + CH*", "times": "2", "values": "as above"}, {"step": "CH* + C* → CHC*", "times": "2", "values": "as above"}, {"step": "2 CHC* → CCHCHC*", "values": "as above"}, {"step": "2 H* → H2*, with no saddle by assumption", "times": "4", "values": "as above"}, {"step": "H2* → H2(g)", "times": "4", "values": "as above"}, {"step": "Ru* → Ru(s)", "values": "as above"}]}, "by_thermodynamics": {"about": "Each reactant's most favourable overall reaction by itself or with the film, whatever its rate, among the calculated solids and this network's gases, by rev-vdW-DF2's free energy at 300 °C.", "Ru(C6H6)(chd)": {"reaction": "Ru(C6H6)(chd)(g) → Ru(s) + 17/2 C(s) + 7/2 CH4(g)", "electronic energy, and free energy at 200, 300 and 400 °C with each gas at 1 bar, in eV": {"rev-vdW-DF2": [-5.39, -7.0, -7.3, -7.58], "r²SCAN+rVV10": [-5.57, -7.17, -7.47, -7.75], "optB88-vdW": [-5.54, -7.15, -7.45, -7.73], "RPBE": [-4.44, -6.05, -6.35, -6.63]}, "agreement": "The functionals agree on the sign at 300 °C, where they differ by up to 1.12 eV, or 16% of its mean size."}, "NH3": {"reaction": "NH3(g) → 3/2 H2(g) + 1/2 N2(g)", "electronic energy, and free energy at 200, 300 and 400 °C with each gas at 1 bar, in eV": {"rev-vdW-DF2": [0.84, -0.01, -0.12, -0.24], "r²SCAN+rVV10": [0.99, 0.14, 0.03, -0.09], "optB88-vdW": [0.77, -0.08, -0.19, -0.31], "RPBE": [0.8, -0.05, -0.16, -0.28]}, "agreement": "The functionals disagree on the sign at 300 °C, where they differ by up to 0.22 eV, or 176% of its mean size."}}, "decomposition_in_the_gas": {"method": "Single points in Gaussian bases in our DFT code, on PBE0-D3(BJ) structures, for the single steps that a search with the learned potential OrbMol-v2 found likeliest. Saddles have transition-state theory's rates, and bonds that break without one a ceiling, from rejoining at every collision. The rates are for 10 Pa of the vapour in 100 Pa of N2, and are forward ones alone, so less is lost where the products rejoin. Surfaces, chains and routes of several steps aren't counted, and can be far faster. Against 5 measured rates of silanes' and aluminium alkyls' eliminations at high pressure, the rates were off by a mean factor of 18.1 in ωB97M-V, 19.8 in PBE0-D3(BJ) and 86.0 in r²SCAN-D4. As free-energy barriers, in ωB97M-V, 8 differences between them of over 0.2 eV (0.68 on average) were 29% off, and 100% had the right sign. So ωB97M-V missed our pass mark (tenfold, with differences under 50% off and 85% right in sign). No transition metal's rate was checked, nor the slowing at low pressure. These rates aren't in the simulation.", "Ru(C6H6)(chd)": {"fastest_at_400_°C": "Ru(C6H6)(chd) → Ru(chd) + C6H6", "doubts": ["A cyclic diene can pass its hydrogens to the metal and on to another ligand, or lose them as H2, in several steps, which the total lacks.", "Some of these results are doubtful; see the notes after them."], "log10 of a ceiling on the calculated channels' forward rate per second at 200, 300 and 400 °C": {"ωB97M-V": [-14.0, -8.3, -4.3], "PBE0-D3(BJ)": [-14.0, -8.3, -4.3], "r²SCAN-D4": [-15.0, -9.1, -5.0], "ωB97M(2)": [-20.2, -13.4, -8.6], "CCSD(T)": [-17.6, -11.3, -6.8]}, "notes_on_the_results": {"doubts": ["ωB97M-V's energy of Ru(C6H6)(chd) → Ru(chd) + C6H6 is 33 kJ/mol below CCSD(T)'s 338 (both electronic), so the main value is unsure.", "The energy of Ru(C6H6)(chd) → Ru(chd) + C6H6 by ωB97M(2) lies 47 kJ/mol outside the other functionals' 305 to 314 (all electronic). Either side may be wrong."]}}, "NH3": {"fastest_at_400_°C": "NH3 → NH2 + H", "log10 of a ceiling on the calculated channels' forward rate per second at 200, 300 and 400 °C": {"ωB97M-V": [-38.2, -29.6, -23.6], "PBE0-D3(BJ)": [-36.8, -28.6, -22.7], "r²SCAN-D4": [-36.3, -28.1, -22.3], "ωB97M(2)": [-38.4, -29.8, -23.8], "CCSD(T)": [-37.9, -29.4, -23.5]}}}}, "simulated_growth": {"about": "Simulated every 25 °C. Growth is the metal's atoms a nm² in the last cycle, and counts from 0.15. It's unlimited, as in chemical vapour deposition, if it's over 30 or if a dose of the precursor by itself still deposits over a quarter as much after 200 to 1,900 s of it, on the shared steps, which lack any traps or routes that this cycle's add. That deposit may then still be changing, by tenfold or more. What one reactant deposits otherwise is named at about that share, and etching is a net loss of the metal. Such rates assume an endless supply of gas. Self-limited growth needn't be saturated, since the cycle may clear the residues that stop a reactant by itself. A window is where growth is self-limited, the metal's share of the deposit is within 9 at.% of the film's, the precursor doesn't go on depositing with its residues, and no foreign solid is named. One is named only if it's favoured at the end of every dose (in unlimited growth, of the precursor's), among the elements and the incomplete set of compounds, nearly all binary, that were calculated. The face also has to hold over one atom a nm² of each of its foreign elements, even if only in whole ligands, so a solid may be favoured within a window too. Of several, the one that gains most for each of its atoms is named, though another may be more stable. Where the cycles swing, and no solid passes that test in all of them, one that passes it in over half of them is named. All four functionals put every checked deposition from a halide, a carbonyl or RuO4 too far uphill, by about half of its enthalpy's mean size, so a lack of growth, or etching, may be false even where they agree.", "doubt": "The precursor's carbon has no sink in the model's main runs, so any that stays shuts the face, and limits the growth by assumption. A lack of deposition by the precursor alone, or a window's upper end, is therefore no sign that it's stable. In the other limit, if its carbon can also become graphite with no barrier, which may be too easy, the precursor alone first goes on depositing at 325 °C in rev-vdW-DF2. Only bare C atoms and chains become graphite, so any other fragments can jam the face, and delay that by over 100 K. Growth counts as self-limited at 400 to 650 °C in r²SCAN+rVV10, though it's unlimited at a lower temperature. Only thresholds tell the two apart, so it may still rise in step with the dose. At 375 °C in r²SCAN+rVV10 the cycles don't settle, but swing, and their mean is given. Such swings need the model's uniform layer, and may not be real. Whether rev-vdW-DF2 has a window rests on which adsorbates are assumed to crowd each other.", "rev-vdW-DF2": {"outcomes": {"50 to 300 °C": "no growth of Ru, with solid C favoured", "325 to 375 °C": "self-limited growth, with solid C favoured", "400 to 650 °C": "self-limited growth"}, "°C": [100, 150, 200, 250, 300, 350, 400], "Ru in a cycle": [0.013, 0, 0, 0, 0, 0.87, 1.6], "Ru from the precursor alone, with no sink for its carbon": [0.028, 0.0064, 0, 0, 0, 0, 0], "Ru from the precursor alone, if its residues can form solids, and its carbon graphite, with no barrier": [0.028, 0.0064, 0, 0, 0.039, 2.9, 6.9], "still_changing_in_the_last_cycle": "175 °C", "earlier_cycles_that_did_grow_where_the_last_doesn't,_if_ten_or_more": {"100 °C": 12}, "C left in broken ligands by its first dose": [15, 15, 15, 15, 16, 17, 17], "at_300_°C_where_the_cycles_give_no_growth": {"left_on_each_nm2": {"N*": 7.9, "CCHCHC*": 4.4}, "most_limiting_step": "C* + N* → CN*, in the dose and purge of NH3. Its barrier on the bare face is 2.12 eV. Made ten times faster both ways, it raises the growth a few cycles later from 0.00043 to 0.092, the most of 21 tried that pile up no residue. Over the last 20 of 200 more cycles the mean growth is 0.093 with that haste, and 0.00043 without."}}, "r²SCAN+rVV10": {"outcomes": {"50 °C": "self-limited growth, with solid C favoured", "75 to 125 °C": "unlimited growth, with solid C favoured", "150 to 375 °C": "no growth of Ru, with solid C favoured", "400 °C": "self-limited growth, with solid C favoured", "425 to 650 °C": "self-limited growth"}, "°C": [100, 150, 200, 250, 300, 350, 400], "Ru in a cycle": [0.23, 0, 0, 0, 0, 0.0098, 1.2], "Ru from the precursor alone, with no sink for its carbon": [0.99, 0.0065, 0, 0, 0, 0, 0], "Ru from the precursor alone, if its residues can form solids, and its carbon graphite, with no barrier": [1.0, 0.008, 0, 0, 0.01, 0.27, 3.6], "still_changing_in_the_last_cycle": "100 to 150 °C", "earlier_cycles_that_did_grow_where_the_last_doesn't,_if_ten_or_more": {"150 °C": 29, "175 °C": 10}, "where_the_layer_swings_from_cycle_to_cycle_so_that_the_last_ones'_mean_is_given": "375 °C", "C left in broken ligands by its first dose": [15, 15, 15, 17, 17, 18, 18]}, "optB88-vdW": {"outcomes": {"50 to 300 °C": "no growth of Ru, with solid C favoured", "325 to 375 °C": "self-limited growth, with solid C favoured", "400 to 650 °C": "self-limited growth"}, "°C": [100, 150, 200, 250, 300, 350, 400], "Ru in a cycle": [0, 0, 0, 0, 0.056, 0.84, 0.87], "Ru from the precursor alone, with no sink for its carbon": [0.0075, 0, 0, 0, 0, 0, 0], "Ru from the precursor alone, if its residues can form solids, and its carbon graphite, with no barrier": [0.0075, 0, 0, 0.015, 1.1, 2.7, 7.9], "C left in broken ligands by its first dose": [15, 15, 15, 15, 15, 15, 15], "at_300_°C_where_the_cycles_give_no_growth": {"left_on_each_nm2": {"N*": 7.1, "CCHCHC*": 4.0, "C*": 0.36, "CN*": 0.062}, "most_limiting_step": "C* + N* → CN*, in the dose and purge of NH3. Its barrier on the bare face is 2.11 eV. Made ten times faster both ways, it raises the growth a few cycles later from 0.056 to 0.14, the most of 21 tried that pile up no residue. Over the last 20 of 200 more cycles the mean growth is 0.15 with that haste, and 0.056 without."}}, "RPBE": {"outcomes": {"50 to 650 °C": "no growth of Ru"}, "°C": [100, 150, 200, 250, 300, 350, 400], "Ru in a cycle": [0, 0, 0, 0, 0, 0, 0], "Ru from the precursor alone, with no sink for its carbon": [0, 0, 0, 0, 0, 0, 0], "Ru from the precursor alone, if its residues can form solids, and its carbon graphite, with no barrier": [0, 0, 0, 0, 0, 0, 0], "C left in broken ligands by its first dose": [0, 0, 0, 0, 0, 0, 0], "at_400_°C_where_the_cycles_give_no_growth": {"left_on_each_nm2": {"N*": 4.0, "C*": 0.09}, "most_limiting_step": "None was confirmed. Making Ru(C6H6)(chd)* → Ru(cyclo[CCHCHCHCHCH])(chd)* + H* ten times faster both ways raises the growth a few cycles later from 0.00014 to 0.0014, the most of 23 tried that pile up no residue, but that gain fades. Over the last 20 of 200 more cycles the mean growth is 0.00019 with that haste, and 0.00014 without. No other step was followed so long."}}, "rev-vdW-DF2, if every adsorbate crowds every other": {"50 to 375 °C": "no growth of Ru, with solid C favoured", "400 °C": "self-limited growth, with solid C favoured", "425 to 650 °C": "self-limited growth"}}, "one_simulated_cycle": {"about": "Cycle 3 of rev-vdW-DF2's simulation at 400 °C, on each nm². Only the largest amounts are given.", "doses": [{"dose": "Ru(C6H6)(chd)", "gases_given_off_less_taken_up": {"H2(g)": 3.7, "Ru(C6H6)(chd)(g)": -1.6, "C6H6(g)": 1.2, "N2(g)": 0.15, "HCN(g)": 0.015}, "left_after_its_purge": {"N*": 4.3, "CCHCHC*": 3.6, "C*": 0.84, "C2*": 0.17}}, {"dose": "NH3", "gases_given_off_less_taken_up": {"H2(g)": 590, "NH3(g)": -390, "N2(g)": 190, "HCN(g)": 12}, "left_after_its_purge": {"N*": 4.6, "C*": 4.2}}]}, "simulated_window_up_to_400_°C": {"rev-vdW-DF2": "400 °C", "r²SCAN+rVV10": "none", "optB88-vdW": "400 °C", "RPBE": "none", "agreement": "The functionals disagree on whether there is one.", "rev-vdW-DF2, if every adsorbate crowds every other": "none", "what the precursor's own deposition leaves of each window if its carbon can also become graphite with no barrier": {"rev-vdW-DF2": "none", "optB88-vdW": "none"}, "caveat": "Within rev-vdW-DF2's window, a long dose of the precursor by itself favours solid C. It might go on decomposing on that solid, which the model can't show, so a real window may end far lower.", "solids_within_a_cycle": "At 400 °C rev-vdW-DF2 favours solid C after Ru(C6H6)(chd), by 0.55 eV an atom. The model keeps such atoms on top, for another dose to remove, so a real film may be less pure, or that solid.", "self-limited growth, without the window's other conditions": {"rev-vdW-DF2": "325 to 400 °C", "r²SCAN+rVV10": "50 and 400 °C", "optB88-vdW": "325 to 400 °C", "RPBE": "none"}}}